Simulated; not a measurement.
{"material": "amorphous Hf₆₀Y₃₄Si₆ oxide", "nominal_atomic_percent": {"Hf": 21.2, "O": 64.66, "Si": 2.12, "Y": 12.01}, "how_its_cells_were_made": "The learned potential PET-MAD-S 1.6 cooled 6 melts of about 99 atoms (starting temperature 4200 to 4500 K) at 92 to 99 K/ps, with its pressure corrected to DFT's, to 45% of their starting temperature, and then to 300 K in a few ps. VASP, in r²SCAN+rVV10 without spin, then relaxed each glass's atoms and volume at 0 K. Springs kept the hot anions from pairing. So fast a quench leaves more disorder than a real glass has, and the composition may really crystallise or unmix.", "cell": "Number 4 of 6. One cell's values scatter about the glass's.", "atoms_in_the_cell": {"Hf": 21, "O": 64, "Si": 2, "Y": 12}, "structure": {"method": "A learned potential's quench, last relaxed in r²SCAN+rVV10 by our DFT code.", "cubic_cell_side_angstrom": 10.738, "positions_angstrom": {"Hf": [[7.13, 5.39, 1.61], [4.49, 0.71, 3.01], [10.56, 1.09, 7.65], [1.73, 8.99, 8.87], [10.36, 5.67, 1.76], [8.94, 3.68, 7.18], [8.57, 6.09, 9.09], [10.1, 10.51, 0.44], [3.26, 9.31, 1.03], [7.01, 8.46, 0.05], [7.4, 1.06, 9.27], [4.94, 10.0, 8.18], [10.05, 3.5, 4.05], [7.67, 5.76, 5.08], [5.22, 2.89, 0.78], [8.36, 8.68, 3.1], [3.75, 5.58, 6.08], [7.84, 1.45, 2.49], [5.95, 8.02, 6.28], [9.75, 3.05, 0.12], [2.3, 1.13, 10.11]], "O": [[5.05, 9.87, 5.98], [5.93, 1.05, 1.5], [8.45, 6.82, 6.95], [1.94, 2.27, 8.31], [8.47, 1.37, 0.36], [8.52, 9.31, 1.04], [4.12, 7.55, 5.31], [0.96, 2.3, 3.93], [3.05, 9.29, 7.48], [1.31, 7.3, 4.89], [8.77, 1.93, 4.31], [0.95, 0.05, 8.93], [5.84, 5.92, 6.23], [7.8, 1.98, 7.45], [5.32, 7.91, 8.25], [7.23, 3.86, 5.72], [2.83, 5.41, 0.1], [1.25, 0.39, 6.21], [2.77, 7.71, 10.03], [8.88, 5.02, 0.34], [1.29, 9.57, 3.62], [3.03, 0.59, 1.42], [9.36, 0.12, 6.36], [7.23, 7.79, 4.67], [6.26, 5.58, 3.51], [5.5, 1.14, 7.84], [9.77, 0.21, 2.36], [2.61, 7.42, 1.84], [10.57, 2.71, 6.29], [0.55, 1.57, 0.4], [10.2, 5.12, 8.32], [7.05, 9.58, 7.2], [3.54, 10.28, 9.79], [0.75, 4.72, 3.03], [0.48, 6.75, 0.25], [6.06, 1.57, 4.06], [3.68, 5.23, 4.13], [1.22, 9.57, 0.32], [4.03, 2.76, 2.55], [4.15, 9.4, 2.96], [9.76, 2.62, 8.88], [8.52, 8.06, 9.42], [6.89, 6.41, 10.38], [0.65, 4.13, 0.42], [9.22, 10.71, 9.09], [0.36, 8.04, 7.85], [7.54, 10.36, 3.6], [10.35, 7.57, 2.64], [3.37, 0.94, 4.64], [3.31, 2.8, 10.6], [8.77, 5.38, 3.13], [7.52, 4.61, 8.34], [9.55, 2.99, 2.14], [1.93, 5.06, 6.83], [9.81, 8.77, 4.7], [4.12, 4.95, 8.3], [4.23, 3.51, 6.02], [5.26, 4.95, 0.96], [9.56, 4.92, 5.51], [6.32, 2.7, 9.86], [4.98, 8.25, 0.59], [6.9, 3.35, 2.08], [6.38, 10.14, 9.76], [7.14, 7.46, 1.97]], "Si": [[2.07, 6.76, 0.44], [0.44, 8.22, 3.91]], "Y": [[10.53, 0.34, 4.46], [5.38, 3.66, 4.11], [0.21, 6.32, 6.51], [5.74, 3.43, 7.69], [9.06, 8.96, 7.48], [2.24, 2.35, 5.9], [4.51, 7.03, 3.13], [4.72, 6.35, 9.86], [1.97, 4.31, 9.04], [7.09, 0.6, 5.75], [1.89, 3.03, 1.99], [2.92, 9.59, 5.29]]}}, "density": {"method": "The volume that VASP's r²SCAN+rVV10 gave after the learned potential's quench.", "known_error": "It was 4% from the measured density (root mean square) in 45 oxide glasses and dense films.", "g_per_cm3": 7.91}, "thermal_conductivity": {"method": "Calculated by the harmonic theory of Allen and Feldman, in r²SCAN+rVV10 without spin, by our plane-wave PAW DFT code. That relaxed the cell's atoms again at its volume, to 0.003 eV/Å, and found its force constants by perturbation theory, at 500 eV and Γ. They were interpolated to 4×4×4 wavevectors, with the long-ranged forces of the Born charges. A mode's diffusivity sums its couplings to the others by the heat flux, and we gave that sum's delta function a Gaussian's standard deviation of 1.1 meV, which is four spacings of the lower half of the modes. The modes have Bose–Einstein statistics, and the structure is frozen at every temperature. Anharmonicity, the long free paths of sound waves, any electrons' heat and a film's interfaces are left out.", "known_error": "It usually reads low, and it failed its check on films. For about 55 bulk oxide glasses at room temperature, it gave a median 0.8 of the measured value, and 0.65 to 1.1 for eight in ten. About a quarter of those were measured as diffusivities, which we multiplied by our own heat capacities. For 19 oxide and nitride films the median was 0.8 too, but that range was 0.5 to 1.6, and it predicted the changes between one laboratory's films no better than assuming none. In–Zn and In–Ga–Zn oxides read 0.45 to 0.75, and no oxide of Hf or Zr could be checked. Other temperatures are nearly unchecked, and the cold values can be much lower still, as Si₃N₄'s was at 100 K.", "at_300_k_w_per_m_k": 0.868, "along_x_y_and_z_at_300_k_w_per_m_k": [0.837, 0.912, 0.854], "by_temperature_w_per_m_k": {"100 K": 0.434, "150 K": 0.6, "200 K": 0.722, "250 K": 0.808, "300 K": 0.868, "400 K": 0.941, "500 K": 0.981, "600 K": 1.0}}, "dielectric_response": {"method": "Perturbation theory in r²SCAN+rVV10 by our DFT code, on a shifted 2×2×2 mesh, with the ions' part from the harmonic modes at Γ. One soft mode can dominate that part in a cell.", "known_error": "These weren't themselves checked against measurements. In 356 oxide cells both constants were a median 2% above those of a method in VASP, whose static constant erred by about 25% against measured oxides. That one was 1.6 to 1.8 times too high for five of nine films with much La or Zr, and only 0.4 to 0.6 of the four highest measured constants, those of Nb₂O₅, SrTa₂O₆, LaLuO₃ and a bismuth borate.", "electronic_dielectric_constant": 4.2, "static_dielectric_constant": 21.8, "mean_born_charges_e": {"Hf": 4.83, "O": -2.42, "Si": 3.17, "Y": 3.91}}, "run_times": ["r²SCAN+rVV10 relaxation, perturbation theory with a field and Allen–Feldman sums in our DFT code (99 atoms): 751 s on 16 vCPUs (AMD EPYC)."]}